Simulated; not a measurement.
{"formula": "CoPdPt2O6", "space_group": "Cmmm", "property": "altermagnetism and spin splitting", "method": {"name": "r²SCAN+U (U = 2.3 eV on Co)", "program": "dft", "known_error": "Its classing of a given order agreed with a second analysis for all 137 antiferromagnets in our tests, so it is as sure as the calculated order and structure."}, "notes": ["The values leave out spin–orbit coupling.", "The remaining notes are on the crystal's structure and ground state.", "In our tests on oxides, the gap in r²SCAN with a U missed measured ones by 0.5 eV on average, and was about as often too wide as too narrow.", "r²SCAN+U can choose the wrong magnetic order, or give one to a crystal that really has none."], "values": {"is_altermagnet": false, "largest_spin_moment_within_a_sphere_μB": 2.66}, "structure": {"cell": {"a": 7.051, "b": 9.942, "c": 3.17}, "sites": [["Co", "2a", 0, 0, 0], ["Pd", "2b", 0.5, 0, 0], ["Pt", "4f", 0.25, 0.25, 0.5], ["O", "4j", 0, 0.1483, 0.5], ["O", "8p", 0.2131, 0.3721, 0]], "relaxed_in": "r²SCAN+U (U = 2.3 eV on Co)", "starting_structure": "a calculated one from the Open Quantum Materials Database"}, "ground_state": {"method": "r²SCAN+U", "program": "dft", "energy_above_hull_meV_per_atom": 0, "magnetic_order": "antiferromagnetic"}, "notes_on_the_results": {"notes": ["In the calculated order, spins are opposed in all of the Co–Co pairs at 3.17 Å. The real crystal's pattern can be another.", "It isn't an altermagnet, since a translation takes one spin's atoms to the other's, which makes the two spins' bands the same at every k-point. None of the orders that were searched is one."]}}